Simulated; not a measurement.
{"formula": "LiSrPuTe3", "space_group": "P2_1/m", "property": "magnetic ordering temperature, exchange couplings and magnons", "method": {"name": "r²SCAN+rVV10 fit to collinear orders' energies, with a classical Monte Carlo", "program": "The DFT code and UppASD 6.0.2", "known_error": "Our tests had too few crystals with such spins to give its error."}, "notes": ["These values belong to the calculated collinear order, which may well not be the real one, and another order would have others.", "The couplings are from the energies of collinear orders, with the relaxed crystal held. 13 runs were made, in cells of up to 24 atoms. The k-meshes have 24 to 48 points.", "The Curie–Weiss temperature is much rougher than an ordering temperature, and can have the wrong sign where couplings compete.", "With the same couplings, quantum spins S would have mean-field and Curie–Weiss temperatures (S + 1)/S times as large as these classical ones.", "The remaining notes are on the crystal's structure and ground state.", "A partly filled 5f shell has several states in r²SCAN, and a calculation can end in one that is up to 0.1 eV per atom above the lowest, with another gap and another ranking of the magnetic orders.", "The ground state's band edges weren't searched for again with spin–orbit coupling, so its gap with that may be too wide. The ground state's two gaps alone don't show whether spin–orbit coupling has inverted the bands.", "r²SCAN+rVV10 can choose the wrong magnetic order, or give one to a crystal that really has none."], "caution": "Some of these results are doubtful; see the notes after them.", "values": {"neel_temperature_K": null}, "structure": {"cell": {"a": 9.163, "b": 4.508, "c": 9.732, "beta": 103}, "sites": [["Li", "2e", 0.0861, 0.25, 0.085], ["Sr", "2e", 0.1865, 0.25, 0.7387], ["Pu", "2e", 0.6714, 0.25, 0.6635], ["Te", "2e", 0.1006, 0.25, 0.3699], ["Te", "2e", 0.5657, 0.25, 0.3311], ["Te", "2e", 0.777, 0.25, 0.9906]], "relaxed_in": "r²SCAN+rVV10", "starting_structure": "a calculated one from the Alexandria database"}, "ground_state": {"method": "r²SCAN+rVV10", "program": "dft", "energy_above_hull_meV_per_atom": 41, "magnetic_order": "antiferromagnetic"}, "notes_on_the_results": {"notes": ["Because of the f moments of Pu, none of the figures below is given as a value.", "They are fitted to E = −Σ J e·e over pairs of unit vectors, so a positive J favours parallel spins. There are 5 couplings, out to 8.2 Å, which take in those of longer bonds. Of the couplings, 1 is too small to tell from none, and taken as none. The fit has no separate term for one bond within that reach, at 7.82 Å, so its coupling is either missing or taken in by others. The model lacks a coupling between spins two steps apart along a row of neighbours, at 9.0 Å, which no order in a merely doubled cell can show. The fit misses the energies by 0.14 meV per spin, where those energies span 7.2 meV per spin. So large a misfit could hide weak couplings that matter, so the results are rough. The spins are Pu 5.0 μB, by the orders' net moments. Spin–orbit coupling is left out, and the functional describes the f moments of Pu badly, so what follows may be far from the truth. One of the orders lies 2.9 meV per spin below the calculated order.", "The chief couplings in meV, each with the first atom's number of such neighbours and how their spins lie: Pu–Pu −2.53 (2 at 4.51 Å, parallel), +1.41 (2 at 4.54 Å, parallel), −0.41 (2 at 8.15 Å, opposed), −0.29 (2 at 8.19 Å, opposed).", "All of one atom's couplings add up to: Pu −0.82 meV. In such a sum each counts as positive where it favours this order. In the model, parallel spins lie 1.4 meV per spin above this order, with the structure held.", "Cooled in UppASD, the model ends in a spiral or canted state, 3.2 meV per spin below this order. In that state the Pu–Pu pairs at 4.51 Å that are parallel in this order have a mean cosine of −0.92, and the Pu–Pu pairs at 4.54 Å that are parallel in this order have a mean cosine of +0.20.", "In a classical Monte Carlo (UppASD) the cooled state orders at 5.3 K, against 21 K in mean field. That state isn't the collinear order that was calculated. The Curie–Weiss temperature is −14 K for these classical spins.", "The remaining notes are on the crystal's structure and ground state.", "The ground state's moments on plutonium are the spins alone, without the orbital moments that spin–orbit coupling brings. The real moments on plutonium, and their order, may be quite different, or they may vanish.", "In r²SCAN+rVV10, a gap as narrow as this crystal's is often half the real one, or less."]}, "run_times": {"this_property": ["r²SCAN+rVV10 single point, 13 runs (spin-polarised): from 89 s to 13 min (both of those: 24 atoms, 24 k-points) on 16 vCPUs (Intel Xeon), summing to 68 min.", "UppASD, classical Heisenberg Monte Carlo temperature scan with the model's ground state (4 spins and 16 couplings per cell, supercells of some thousands of spins): 41 s on 16 vCPUs (AMD EPYC).", "Together these used 18 vCPU-hours."]}}